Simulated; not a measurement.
{"formula": "KCuZrS3", "space_group": "Cmcm", "property": "point defect", "of": {"defect": "S vacancy", "site": ["S", "8f", 0, 0.379, 0.5544]}, "method": {"name": "HSE06 supercell at one k-point, with the atoms held where r²SCAN left them after a search in PBEsol, and corrected for its size", "program": "VASP 6.6.1, with our DFT code for the band gap and the permittivities, and pydefect 0.10.1 for the correction", "known_error": "Seven anion vacancies' levels were 0.5 eV from measured ones on average."}, "notes": ["The remaining notes are on the crystal's structure and ground state.", "r²SCAN puts Cu's and Ag's filled d levels too high, so such a compound's gap is typically 0.6 to 1.1 eV too narrow, and can close."], "caution": "Some of these results are doubtful; see the notes after them.", "values": {"host_band_gap_eV": 1.49, "stable_charges": null, "transition_levels": [{"charges": "+2/+1", "above_valence_band_eV": null, "below_conduction_band_eV": null}, {"charges": "+1/0", "above_valence_band_eV": null, "below_conduction_band_eV": null}]}, "structure": {"cell": {"a": 3.753, "b": 14.108, "c": 9.807}, "sites": [["K", "4c", 0, 0.2557, 0.25], ["Cu", "4c", 0, 0.5342, 0.25], ["Zr", "4a", 0, 0, 0], ["S", "4c", 0, 0.9368, 0.25], ["S", "8f", 0, 0.379, 0.5544]], "relaxed_in": "r²SCAN", "starting_structure": "a calculated one from the Materials Project"}, "ground_state": {"method": "r²SCAN", "program": "our DFT code", "energy_above_hull_meV_per_atom": 0, "magnetic_order": "none"}, "notes_on_the_results": {"notes": ["Charges from +2 to 0 were calculated, in a supercell of 60 atoms whose images lie 9.8 Å apart. There, at one mean-value k-point, away from Γ, VASP relaxed seven defect structures with PBEsol, and then, with r²SCAN, the best at each charge that the defect held. A relaxation stops, often at its first step in the second functional, once it is predicted to gain under 4 meV more in the first or 8 meV in the second, and that gain is counted. One that runs out of steps may have up to 50 meV left. The size correction (after Kumagai and Oba) uses a static permittivity of 7 to 56 by axis. Of two sites it is on the one that is lowest at a charge of +2, by 0.37 eV in PBEsol. Its other charges were started only there, and on another site its levels may differ.", "VASP then ran HSE06 on three of the defect's structures and on the perfect cell, with the atoms held. Those are the states that were stable in r²SCAN or might become so, and the hybrid hasn't tested any other charge. The valence-band top is the perfect cell's highest level, moved by r²SCAN's step from its k-point to the true top, and the gap of 1.5 eV is HSE06's by our DFT code.", "As the Fermi level rises through the gap, the defect's charge seems to go from +2 to +1, then 0. (+2/+1) isn't settled: at a charge of +1, the study in r²SCAN, with self-interaction taken out, traps its electron, and the hybrid binds it less than that study does, and by under 0.6 eV if at all, on a structure from that study. Whatever that state's energy, the charges +2 and 0 cross 1.24 eV above the valence-band top and 0.25 eV below the conduction-band bottom. (+1/0) isn't settled: at a charge of +1, the study in r²SCAN, with self-interaction taken out, traps its electron, and the hybrid binds it less than that study does, and by under 0.6 eV if at all, on a structure from that study. The charge of 0 may not be stable at all, since the state at a charge of +1 may lie lower. No negative state was found to be stable in the gap.", "Counting from the valence-band top, the study from r²SCAN's energies, in the same gap, has (+2/+1) at 1.02 eV; (+1/0) unsettled at 1.34 eV. That study's energy at a charge of +1 isn't plain r²SCAN's, whose self-interaction tends to spread a carrier. The trapped electron's energy is taken from its orbital, as calculated in the same structure without that carrier. Not all of that study's levels are settled.", "At a charge of +2, its nearest Cu (at first 2.28 Å away) moves about 0.5 Å outwards, and its 2 nearest Zr (at first 2.59 Å away) move about 0.4 Å outwards. At a charge of 0, its nearest Cu (at first 2.28 Å away) moves about 0.25 Å inwards, and its 2 nearest Zr (at first 2.59 Å away) move about 0.05 Å outwards.", "With self-interaction taken out, the study in r²SCAN traps an electron 0.47 eV from the conduction-band bottom, at a charge of +1. Methods can differ by half an eV or more on such a carrier, even on one structure.", "No run was made at a negative charge, since the search stops where PBEsol shows no level of the defect's own for more electrons, so such a state isn't ruled out.", "These further numbers aren't settled. A state at a charge of +1 isn't counted, since a carrier is bound less than in r²SCAN with its self-interaction taken out. If it is counted, then by HSE06's own states, at +2, +1 and 0, (+2/+1) lies 0.26 eV below the conduction-band bottom, and (+1/0) lies 0.23 eV below the conduction-band bottom. The energy of so spread an electron depends on the cell. At its one k-point, the perfect crystal's lowest empty level lies 0.11 eV above the conduction-band bottom, and the electron gains up to 0.10 eV by exchange with itself."]}, "run_times": {"this_property": ["Our DFT code, r²SCAN single point (12 atoms, 48 k-points): 14 s on 4 vCPUs (Intel Xeon Platinum 8375C).", "Our DFT code, HSE06 single point with band energies (12 atoms, 81 k-points, bands at 2 k-points): 2.0 min on 16 vCPUs (Intel Xeon).", "Our DFT code, r²SCAN single point with band energies (12 atoms, 80 k-points, bands at 4 k-points): 18 s on 4 vCPUs (Intel Xeon).", "Our DFT code, r²SCAN DFPT Γ-point phonons, permittivity and Born charges with their ground state (12 atoms, 120 k-points, 675-point k-mesh for the density and further k-points of its own for the field's response): 2.8 min on 16 vCPUs (AMD EPYC).", "pydefect, finite-size charge corrections, 11 runs: 2 to 8 s each on 4 vCPUs, summing to 33 s.", "Its runs, timed or not, include those on the perfect crystal, and the semilocal search for the defect's structures."]}}